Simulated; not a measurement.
{"film": "NiSi", "face": "NiSi(111)", "precursor": "Ni(CH2CHCH2)Cp", "co_reactants": ["SiH4"], "abbreviations": {"CpH": "cyclopentadiene, C5H6", "Cp": "cyclopentadienyl, C5H5"}, "about": "A calculated cycle of thermal atomic layer deposition (ALD), in growth on one face of the film itself, so it says nothing of nucleation on another material. Its values are calculated, and use a measurement only where they say so. The precursor and the process may never have been tried, and volatility wasn't calculated. * marks an adsorbed species, (g) a gas and (s) a solid. Formulas show which atoms are joined, and no multiple bonds.", "caveat": "In rev-vdW-DF2's tests of this slab with Cl, CO and an adatom, a finer k-mesh than the energies' moved an energy of adsorption by up to 0.01 eV (0.8%), a wider cell (where the site was the same) by 0.009 eV (0.7%), and more held layers by 0.03 eV (2.3%), where the percentages are of those energies' mean size.", "series": ["Thermal ALD on NiSi(111) with SiH4, in which the metal's precursor changes", "Thermal ALD on NiSi(111) from Ni(CH2CHCH2)Cp, in which the co-reactant changes", "Thermal ALD from Ni(CH2CHCH2)Cp and SiH4, in which the film or its face changes"], "conditions": "Ni(CH2CHCH2)Cp at 10 Pa for 2 s, then SiH4 at 100 Pa for 10 s, each followed by 5 s in vacuum.", "method": {"slab": "The slab was cut from the crystal at rev-vdW-DF2's lattice (a = 5.156, b = 3.364, c = 5.600 Å), and is 8.2 Å thick, with its lowest 57% of atoms held and Ni and Si outermost. In rev-vdW-DF2 it had the lowest surface energy, by only 1 to 3%, of 39 endings of 9 low-index faces that aren't polar, each in its smallest cell, at chemical potentials midway between those of the film's equilibria with its two neighbouring solids.", "dft": "Plane-wave PAW DFT in our DFT code. Each adsorbed fragment and each step was calculated alone on a slab about 11 to 14 Å wide. Learned potentials proposed poses and paths, and rev-vdW-DF2 gave the structures and the adsorbates' harmonic vibrations. r²SCAN+rVV10, optB88-vdW and RPBE are single points on those. optB88-vdW is close kin to rev-vdW-DF2, so their agreement shows little. RPBE has no dispersion, and can leave a molecule unbound on those structures, which acts as a false barrier to its landing, so its kinetics means little for bulky precursors.", "network": "The steps were listed by rule: the loss of each ligand, the scissions of small fragments, chosen transfers of H and of ligands, and the ways to volatile products. A step outside that list may be faster. A metal complex or silane that any of our cycles doses is taken only in the pose in which it lands, even where a step makes it on the face. Some have a form that is lower by 0.2 to about 2 eV, so such a step can be far too slow. A larger ligand breaks down only by the one or two routes that a rough search with the learned potential PET-MAD found easiest, and takes H in one order. That choice matters: for one Ru precursor, adding other cycles' carbon fragments cut the growth 7 to 600 times, and the precursor's own deposition thousands of times.", "rates": "Harmonic transition-state theory, on the adsorbates' own modes less a saddle's lowest, with those under 50 cm⁻¹ raised to that, and ideal gases with their full entropy. There's no tunnelling, and equivalent paths count once. Diffusion and a molecule's landing in its adsorbed state are assumed to have no barrier. An atom joins or leaves a solid, with no barrier, as a bare adatom. On a flat face a lone one usually lies well above the solid, so the last ligand may leave more easily at a real step or island. A metal atom can also do so with one of the face's O, as at a kink, and in a further run with one halogen. Either can give etching, which may or may not be real. Where DFT's layers of a compound film's own elements, or of Al or Zn, gather into islands, atoms also pass straight between those and the solids, which can speed etching as well as growth, though a step's values are a lone adatom's. Other atoms first have to leave theirs.", "simulation": "Our own mean-field rate equations, with 15 sites a nm² and nothing fitted to measurements, ran from the clean face for up to 100 cycles. Residues can go on building up for thousands, so even a growth that isn't marked as still changing may later fall, or stop. By-products never return, one with a metal, Si or B but no C or H leaves no faster than its vapour pressure in that functional allows (where it isn't also a reactant, and the calculated solids and 100 Pa of O2 can make it up; RPBE's is often many powers of ten above the others', and can give false etching), and the face keeps its structure. In a cycle, residues stay on top and block the face, and a solid that their chemical potentials favour is only noted. The precursor was also run by itself, on the steps that all its cycles on this face share, and once more with its metal's carbides, nitrides, oxides and phosphides free to grow and one atomic layer of the film within reach. Any carbon of its own can also become graphite, with no barrier, in a third such run, and in no other. In those three its own O, and its N except on a nitride, are crowded as its other fragments are. No other solid has a surface of its own, so the model can miss the growth of an oxide that ends a real window. The cycles ended sooner only where they repeated exactly, or were very slow to integrate. Any others are marked as still changing if their deposit varied by over 5% plus 0.005 atoms a nm² in the last 30, unless they swing. A swing's mean can depend on the time steps. The metal and each calculated compound of the film's two elements can grow, with no barrier to nucleation or to mixing, though a bare metal atom reaches a compound only through its pure solid, and one atomic layer of the earlier film can react in each cycle, or in the whole of a reactant's run by itself. Many windows rest on that depth. Si or B that nothing takes up stays adsorbed, so its dose limits itself by assumption. Bare foreign adatoms that are under 1e-20 a site name no solid, unless the face also holds islands of them, or bare carbon chains.", "crowding": "A fragment's binding weakens as in DFT's layers of it, or of one with the same two or more atoms other than H, and steeply beyond the densest, which a small cell can make too sharp for a large ligand. Any other, and NH3, is raised by the layer's spreading pressure times its van der Waals footprint, and if it's volatile by at most its binding. Any attraction in DFT's layers is left out, unless single atoms gather into islands. A gas with a calculated vapour pressure counts as volatile above 1e-4 Pa, a sharp switch that can itself start or stop the growth. Only this cycle's own layers lend their curves, so another cycle on this face may crowd the same fragment differently. A molecule that may lie on top of the layer takes almost no room, so one that evaporates slowly can pile up past a layer. A metal complex's saddle is raised as its reactants are, and any other by the mean of its two sides. There are no hydrogen bonds between unlike species, so NH3 and H2O are hindered too much. In 5678 of our rev-vdW-DF2 calculations of a fragment or a saddle in a layer of another, made after this rule was chosen, the mean rise was 0.52 eV, and 0.80 eV by this rule, whose mean error was 0.50 eV (77% of the rises' mean size). 40% of those layers were of O, CO, Cl or F, and 75% on pure metals. A full layer can jam, since a step's products need their whole size in it, which can give a false lack of growth. Growth can be very sensitive to those sizes: making one residue 7% smaller cut one cycle's a hundredfold, and giving fragments that differ only in H their own sizes, in place of one, moved some onsets by over 200 K, in several functionals alike. The model also assumes that H crowds only H, that bare metal atoms crowd only each other, that a co-reactant's own O, N, halogen, Si, B, Al or Zn species crowd only each other (but for O beside a halide or oxide precursor), and that all the rest crowd each other. In DFT's layers those groups do crowd each other. The assumption stands in for a real layer's defects and for reactions on top of it, so the groups' amounts can add up to more than a real face holds. One further run has a single group. Where a layer was calculated in two cells, and its lone fragment binds more strongly in the wider one than in the narrower, that gain is left out, as is any smaller repulsion."}, "checks_against_measurements": ["This model missed our pass mark against published processes (70% of each outcome right, and temperatures within 50 K, better than guessing their median and 75% in order). So did an earlier version, whose cases guided its changes. It ran at its own doses, on flat faces, and is fitted to no case, but wasn't built blind to any. Growth counted, self-limited or not, at any temperature that the paper tried, unless one foreign solid stayed favoured. The figures are rev-vdW-DF2's. Its new cases are too few for a pass. Of 6 processes that grew the metal, it grew it in 3, but all of those are just old cases with one more dose. In 6 that grew an oxide or a nitride, it grew no metal, but nothing else either. For 7 precursors, its temperatures of decomposition were a mean 219 K from the published ones (42% of the absolute temperature; +162 K with its sign), or 120 K (23%; +40 K) if their carbon can become graphite, against 85 K for guessing their median. Many of the published ones are only upper bounds, and one is disputed. On the old cases, which are no test of the changes, it grew the metal in 19 of the 24 that did (RPBE in 4, and rev-vdW-DF2 in 2 if every adsorbate crowds every other), and wrongly in 3 of the 11 that didn't. It was off by 78 K (16%; +58 K) in 18 lowest reported temperatures of growth, against 47 K for guessing, and by 267 K (50%; +255 K) in 8 of decomposition, or 126 K (24%; +37 K) with graphite, against 86 K. Temperatures outside 50 to 650 °C count as those ends, and without graphite 9 of the 15 precursors didn't decompose below 650 °C. Most of the processes that grew the metal burn the ligands of Ru, Rh or Ir, and none confirms the model's growth from a chloride, or of a silicide or an aluminide.", "Against the tabulated enthalpies of 26 whole reactions of 12 precursors (halides, carbonyls and RuO₄), for each molecule of precursor, the mean absolute error was 1.57 eV (47% of the mean size) in rev-vdW-DF2, 1.59 (47%) in r²SCAN+rVV10, 1.94 (57%) in optB88-vdW and 1.76 (52%) in RPBE. Every one was too far uphill in every method, so the methods' spread doesn't show this error. VASP repeated three of them in all but RPBE, and was a further 0.05 to 0.36 eV uphill (2% to 13% of the error). In rev-vdW-DF2, 93 differences between them of over 0.3 eV (5.1 on average) were 15% off, and 95% had the right sign. So rev-vdW-DF2 missed our pass mark (0.5 eV and 15%). For 3 that burn two precursors' ligands, the mean absolute error was 5.53 eV (8.9% of the mean size) in rev-vdW-DF2, 4.46 (7.1%) in r²SCAN+rVV10, 5.67 (9.1%) in optB88-vdW and 4.88 (7.8%) in RPBE. So rev-vdW-DF2 missed our pass mark (the same).", "Against 15 barriers of small molecules on Ru, Rh, Ir and NiAl, derived from measurements (three are those of functionals that match molecular beams, one of them RPBE), the mean absolute error was 0.41 eV (46% of the mean size) in rev-vdW-DF2, 0.50 (55%) in r²SCAN+rVV10, 0.35 (39%) in optB88-vdW and 0.16 (18%) in RPBE. On average rev-vdW-DF2 put the 7 from the gas 0.56 eV (77%) too low, the 5 splittings on the surface 0.29 eV (31%) too low and the 3 recombinations 0.28 eV (22%) too high. In rev-vdW-DF2, 29 differences between them of over 0.2 eV (0.87 on average) were 58% off, and 86% had the right sign. So rev-vdW-DF2 missed our pass mark (0.2 eV and 25%, with differences under 50% off and 85% right in sign). RPBE met it. Trends between faces are barely tested. No measured case had a halogen, a precursor or a large ligand, or was on Mo or a silicide.", "Against 9 binding energies of H, O and small molecules on Ru, Rh and Ir, derived from measurements, the mean absolute error was 0.33 eV (29% of the mean size) in rev-vdW-DF2, 0.49 (43%) in r²SCAN+rVV10, 0.33 (29%) in optB88-vdW and 0.29 (25%) in RPBE. In rev-vdW-DF2, all of them were too strong. RPBE's error is mostly that of NH₃ and two alkanes, which it binds too weakly or not at all. In rev-vdW-DF2, 7 differences between them of over 0.2 eV (0.61 on average) were 25% off, and 100% had the right sign. So rev-vdW-DF2 missed our pass mark (0.2 eV and 25%, with differences under 50% off and 85% right in sign). Trends between faces are barely tested. No measured case had a halogen, a precursor or a large ligand, or was on Mo or a compound."], "this_network": {"fragments": 55, "steps": {"with a saddle": 77, "with no saddle on their lowest proposed path": 1, "with an estimated top": 2}, "layers": 13}, "how_steps_are_given": "Each functional's list is the reaction energy and the barrier (electronic, in eV), and log10 of the rate constant per second at 200, 300 and 400 °C. All are for the bare face, and count from reactants that lie apart, so crowding changes them. A rate is the constant times each reactant's coverage, and a landing's is for one site at its dose's pressure. The bonds and the prefactor are rev-vdW-DF2's, and the prefactor goes with the electronic barrier at 300 °C. The lists of fastest steps rank only scissions, chosen transfers and desorption, and not additions or most other reverse steps, which may be faster.", "cycle": {"simulation": "rev-vdW-DF2's at 400 °C", "outcome": "no growth of NiSi, with solid SiC favoured", "route": "A closed route for one unit of film, which doesn't run at any useful rate. It's pieced together from the commonest steps in any of that simulation's cycles, with a preference for taking up a co-reactant and for ordinary by-products. It builds more of a large ligand than it takes up, by running that ligand's breakdown backwards. That is unlikely to be real, as the listed steps can make few other large molecules.", "net": {"reaction": "Ni(CH2CHCH2)Cp(g) + SiH4(g) → NiSi(s) + 8/5 CpH(g) + 11/5 H2(g)", "electronic energy, and free energy at 200, 300 and 400 °C with each gas at 1 bar, in eV": {"rev-vdW-DF2": [-1.42, -2.51, -2.72, -2.92], "r²SCAN+rVV10": [-1.24, -2.33, -2.53, -2.74], "optB88-vdW": [-1.28, -2.37, -2.57, -2.78], "RPBE": [-1.17, -2.26, -2.46, -2.67]}, "agreement": "The functionals agree on the sign at 300 °C, where they differ by up to 0.26 eV, or 10% of its mean size.", "by_other_methods": {"about": "Enthalpy at 298 K, partly from measurement. The gases and the solid's free atoms are in each method, in Gaussians, with rev-vdW-DF2's vibrations. The atoms condense by their elements' measured enthalpies of sublimation (CRC Handbook, 2000), and a compound forms from its elements in rev-vdW-DF2. It has no spin–orbit coupling, whose lowering of a heavy atom would put deposition further downhill. No rate or simulation uses it. Against the tabulated enthalpies of 12 reductions of gaseous halides and oxides by H₂, the mean absolute error was 0.46 eV (20% of the mean size) in ωB97M-V, 0.55 (23%) in ωB97M(2) and 0.35 (15%) in CCSD(T). So ωB97M-V missed our pass mark (0.5 eV and 15%). On the 26 reactions by which the slabs' methods were checked, the mean absolute error was 0.72 eV (21% of the mean size) in ωB97M-V, 0.85 (25%) in ωB97M(2) and 0.32 (9.4%) in CCSD(T). On the 3 that burn ligands, the mean absolute error was 1.68 eV (2.7% of the mean size) in ωB97M-V, 1.68 (2.7%) in ωB97M(2) and 0.32 (2.1%) in CCSD(T) (on the 1 that gave a value). No scored case had Rh or Ir. The double hybrid ωB97M(2) can break down on Ni and Co complexes: it gives 4.0 eV for Ni(CO)4 → Ni + 4 CO, over twice CCSD(T)'s 1.9. No scored case had Co.", "enthalpy_at_25_°C_eV": {"CCSD(T)": -1.14, "ωB97M-V": -2.07, "ωB97M(2)": -0.1}}}, "doses": [{"dose": "Ni(CH2CHCH2)Cp", "sum": "Ni(CH2CHCH2)Cp(g) + Si* → NiSi(s) + 8/5 CpH(g) + 1/5 H2(g)", "steps": [{"step": "Ni(CH2CHCH2)Cp(g) → Ni(CH2CHCH2)(Cp)*", "rev-vdW-DF2": [-1.93, 0.0, 3.8, 3.8, 3.7], "r²SCAN+rVV10": [-2.15, 0.0, 3.8, 3.8, 3.7], "optB88-vdW": [-2.04, 0.0, 3.8, 3.8, 3.7], "RPBE": [-0.57, 0.0, 3.7, 2.8, 2.3]}, {"step": "Ni(CH2CHCH2)(Cp)* → Ni(Cp)* + CH2CHCH2*", "rev-vdW-DF2": [-2.65, 0.48, 8.7, 9.6, 10.2], "r²SCAN+rVV10": [-2.92, 0.49, 8.6, 9.5, 10.2], "optB88-vdW": [-2.53, 0.48, 8.7, 9.6, 10.2], "RPBE": [-2.44, 0.43, 9.2, 10.0, 10.6], "bonds_at_the_saddle": "Ni–C 2.86 Å", "log10_prefactor": 13.9}, {"step": "Ni(Cp)* → Ni* + (Cp)*", "rev-vdW-DF2": [-0.29, 1.06, 1.6, 3.6, 4.9], "r²SCAN+rVV10": [-0.38, 1.1, 1.3, 3.3, 4.7], "optB88-vdW": [-0.23, 1.04, 1.9, 3.8, 5.2], "RPBE": [-0.02, 1.24, -0.3, 2.0, 3.6], "bonds_at_the_saddle": "Ni–C 2.95 Å", "log10_prefactor": 12.9}, {"step": "CH2CHCH2* → CH2CHCH* + H*", "rev-vdW-DF2": [0.37, 1.31, 1.2, 3.3, 4.8], "r²SCAN+rVV10": [0.28, 1.34, 0.8, 3.0, 4.6], "optB88-vdW": [0.37, 1.38, 0.4, 2.6, 4.2], "RPBE": [0.34, 1.39, 0.3, 2.6, 4.2], "bonds_at_the_saddle": "C–H 1.76 Å", "log10_prefactor": 14.8}, {"step": "CH2CHCH* → CHCHCH* + H*", "rev-vdW-DF2": [-0.31, 0.84, 5.8, 7.1, 8.0], "r²SCAN+rVV10": [-0.37, 0.89, 5.2, 6.6, 7.6], "optB88-vdW": [-0.37, 0.87, 5.4, 6.8, 7.7], "RPBE": [-0.31, 0.9, 5.1, 6.5, 7.5], "bonds_at_the_saddle": "C–H 1.58 Å", "log10_prefactor": 14.4}, {"step": "CHCHCH* → C2H2* + CH*", "times": "2/5", "rev-vdW-DF2": [0.18, 1.6, -3.5, -0.6, 1.4], "r²SCAN+rVV10": [0.06, 1.6, -3.4, -0.6, 1.4], "optB88-vdW": [0.27, 1.67, -4.2, -1.2, 0.9], "RPBE": [0.25, 1.78, -5.3, -2.2, 0.1], "bonds_at_the_saddle": "C–C 2.24 Å", "log10_prefactor": 13.5}, {"step": "2 CH* → C2H2*", "times": "1/5", "rev-vdW-DF2": [-0.19, 1.48, -3.1, -0.3, 1.6], "r²SCAN+rVV10": [-0.15, 1.59, -4.2, -1.2, 0.9], "optB88-vdW": [-0.2, 1.5, -3.3, -0.5, 1.5], "RPBE": [-0.3, 1.45, -2.7, 0.0, 1.9], "bonds_at_the_saddle": "C–C 2.11 Å", "log10_prefactor": 12.7}, {"step": "CHCHCH* + C2H2* → CHCHCHCHCH*", "times": "3/5", "rev-vdW-DF2": [0.59, 1.48, -2.8, -0.1, 1.8], "r²SCAN+rVV10": [0.75, 1.67, -4.8, -1.7, 0.4], "optB88-vdW": [0.62, 1.49, -2.9, -0.2, 1.8], "RPBE": [0.76, 1.67, -4.8, -1.7, 0.4], "bonds_at_the_saddle": "C–C 2.11 Å", "log10_prefactor": 12.9}, {"step": "CHCHCHCHCH* → (Cp)*", "times": "3/5", "rev-vdW-DF2": [-0.45, 1.17, 0.9, 3.0, 4.5], "r²SCAN+rVV10": [-0.36, 1.28, -0.3, 2.0, 3.7], "optB88-vdW": [-0.39, 1.25, 0.0, 2.3, 3.9], "RPBE": [-0.47, 1.2, 0.5, 2.7, 4.3], "bonds_at_the_saddle": "C–C 2.28 Å", "log10_prefactor": 13.3}, {"step": "(Cp)* + H* → CpH*", "times": "8/5", "rev-vdW-DF2": [0.35, 1.22, 0.4, 2.6, 4.1], "r²SCAN+rVV10": [0.45, 1.38, -1.3, 1.2, 3.0], "optB88-vdW": [0.37, 1.24, 0.2, 2.4, 4.0], "RPBE": [0.32, 1.19, 0.7, 2.9, 4.4], "bonds_at_the_saddle": "C–H 1.46 Å", "log10_prefactor": 13.3}, {"step": "CpH* → CpH(g)", "times": "8/5", "rev-vdW-DF2": [1.98, 1.98, -1.5, 2.1, 4.6], "r²SCAN+rVV10": [2.3, 2.3, -4.9, -0.7, 2.2], "optB88-vdW": [1.89, 1.89, -0.5, 2.9, 5.2], "RPBE": [0.78, 0.78, 11.3, 12.7, 13.1], "log10_prefactor": 19.5}, {"step": "2 H* → H2*", "times": "1/5", "rev-vdW-DF2": [1.15, 1.33, -0.4, 2.0, 3.7], "r²SCAN+rVV10": [1.43, 1.52, -2.3, 0.4, 2.3], "optB88-vdW": [1.15, 1.39, -1.0, 1.5, 3.2], "RPBE": [1.08, 1.35, -0.6, 1.8, 3.5], "bonds_at_the_saddle": "H–H 0.88 Å", "log10_prefactor": 13.7}, {"step": "H2* → H2(g)", "times": "1/5", "rev-vdW-DF2": [0.07, 0.07, 10.9, 10.9, 10.8], "r²SCAN+rVV10": [0.06, 0.06, 11.0, 11.0, 10.9], "optB88-vdW": [0.08, 0.08, 10.7, 10.7, 10.7], "RPBE": [-0.02, 0.0, 11.8, 11.6, 11.4], "log10_prefactor": 11.5}, {"step": "Ni* → Ni(s)", "reaction_energy_eV": {"rev-vdW-DF2": 0.51, "r²SCAN+rVV10": 0.51, "optB88-vdW": 0.49, "RPBE": 0.59}}, {"step": "Ni(s) + Si* → NiSi(s)", "reaction_energy_eV": {"rev-vdW-DF2": -0.52, "r²SCAN+rVV10": -0.36, "optB88-vdW": -0.51, "RPBE": -0.45}}]}, {"dose": "SiH4", "sum": "SiH4(g) → 2 H2(g) + Si*", "steps": [{"step": "SiH4(g) → SiH4*", "rev-vdW-DF2": [-0.27, 0.0, 5.2, 5.1, 5.1], "r²SCAN+rVV10": [-0.28, 0.0, 5.2, 5.1, 5.1], "optB88-vdW": [-0.31, 0.0, 5.2, 5.1, 5.1], "RPBE": [0.13, 0.13, 2.6, 3.0, 3.4]}, {"step": "SiH4* → SiH3* + H*", "rev-vdW-DF2": [-1.21, 0.2, 9.3, 9.7, 9.9], "r²SCAN+rVV10": [-1.43, 0.15, 9.8, 10.1, 10.3], "optB88-vdW": [-1.19, 0.25, 8.8, 9.2, 9.5], "RPBE": [-1.19, 0.25, 8.8, 9.2, 9.5], "bonds_at_the_saddle": "Si–H 1.55 Å", "log10_prefactor": 11.4}, {"step": "SiH3* → SiH2* + H*", "rev-vdW-DF2": [-0.44, 0.41, 8.4, 9.1, 9.5], "r²SCAN+rVV10": [-0.56, 0.31, 9.4, 9.9, 10.3], "optB88-vdW": [-0.39, 0.54, 7.0, 7.9, 8.6], "RPBE": [-0.4, 0.5, 7.4, 8.2, 8.8], "bonds_at_the_saddle": "Si–H 2.18 Å", "log10_prefactor": 12.6}, {"step": "SiH2* → SiH* + H*", "rev-vdW-DF2": [-0.92, 0.3, 9.6, 10.0, 10.4], "r²SCAN+rVV10": [-1.16, 0.25, 10.1, 10.5, 10.8], "optB88-vdW": [-0.81, 0.41, 8.3, 9.0, 9.5], "RPBE": [-0.87, 0.34, 9.1, 9.6, 10.0], "bonds_at_the_saddle": "Si–H 1.81 Å", "log10_prefactor": 12.7}, {"step": "SiH* → Si* + H*", "rev-vdW-DF2": [-0.28, 0.56, 7.5, 8.5, 9.2], "r²SCAN+rVV10": [-0.32, 0.56, 7.5, 8.5, 9.2], "optB88-vdW": [-0.27, 0.62, 6.9, 8.0, 8.8], "RPBE": [-0.26, 0.6, 7.1, 8.2, 8.9], "bonds_at_the_saddle": "Si–H 2.02 Å", "log10_prefactor": 13.5}, {"step": "2 H* → H2*", "times": "2", "values": "as above"}, {"step": "H2* → H2(g)", "times": "2", "values": "as above"}]}]}, "competing_reactions": {"fastest_steps_of_each_reactant_and_ligand": {"Ni(CH2CHCH2)(Cp)*": [{"step": "Ni(CH2CHCH2)(Cp)* → Ni(CH2CHCH2)* + (Cp)*", "note": "Its top is the highest of several saddles.", "rev-vdW-DF2": [-2.33, 0.38, 9.3, 10.0, 10.4], "r²SCAN+rVV10": [-2.57, 0.4, 9.1, 9.8, 10.3], "optB88-vdW": [-2.19, 0.41, 9.0, 9.7, 10.2], "RPBE": [-1.96, 0.43, 8.7, 9.5, 10.1], "bonds_at_the_saddle": "Ni–C 2.12 Å", "log10_prefactor": 13.3}, {"step": "Ni(CH2CHCH2)(Cp)* → Ni(Cp)* + CH2CHCH2*", "values": "as above"}, {"step": "Ni(CH2CHCH2)(Cp)* → Ni(cyclo[CCHCHCHCH])(CH2CHCH2)* + H*", "note": "Its top is the highest of several saddles.", "rev-vdW-DF2": [-1.34, 3.3, 5.0, 6.2], "r²SCAN+rVV10": [-1.47, 1.18, 2.2, 4.1, 5.4], "optB88-vdW": [-1.35, 1.17, 2.2, 4.1, 5.4], "RPBE": [-1.29, 1.25, 1.3, 3.4, 4.8], "bonds_at_the_saddle": "C–H 1.36 Å", "log10_prefactor": 14.4}, {"step": "Ni(CH2CHCH2)(Cp)* → Ni(CH2CHCH2)Cp(g)", "rev-vdW-DF2": [1.93, 1.93, -1.3, 2.1, 4.5], "r²SCAN+rVV10": [2.15, 2.15, -3.7, 0.1, 2.8], "optB88-vdW": [2.04, 2.04, -2.5, 1.1, 3.6], "RPBE": [0.57, 0.57, 13.0, 13.1, 13.1], "log10_prefactor": 19.0}], "SiH4*": [{"step": "SiH4* → SiH4(g)", "rev-vdW-DF2": [0.27, 0.27, 11.3, 11.6, 11.8], "r²SCAN+rVV10": [0.28, 0.28, 11.2, 11.5, 11.7], "optB88-vdW": [0.31, 0.31, 10.9, 11.3, 11.5], "RPBE": [-0.13, 0.0, 13.0, 13.1, 13.1], "log10_prefactor": 14.0}, {"step": "SiH4* → SiH3* + H*", "values": "as above"}], "CH2CHCH2*": [{"step": "CH2CHCH2* → CH2CHCH* + H*", "values": "as above"}], "(Cp)*": [{"step": "(Cp)* → cyclo[CCHCHCHCH]* + H*", "rev-vdW-DF2": [0.35, 1.64, -2.6, 0.2, 2.2], "r²SCAN+rVV10": [0.31, 1.68, -3.1, -0.1, 1.9], "optB88-vdW": [0.28, 1.65, -2.8, 0.1, 2.1], "RPBE": [0.14, 1.78, -4.1, -1.0, 1.1], "bonds_at_the_saddle": "C–H 1.87 Å", "log10_prefactor": 14.6}, {"step": "(Cp)* → CHCHCHCHCH*", "rev-vdW-DF2": [0.45, 1.62, -3.4, -0.5, 1.6], "r²SCAN+rVV10": [0.36, 1.63, -3.6, -0.6, 1.5], "optB88-vdW": [0.39, 1.65, -3.7, -0.7, 1.4], "RPBE": [0.47, 1.68, -4.0, -1.0, 1.1], "bonds_at_the_saddle": "C–C 2.28 Å", "log10_prefactor": 13.8}]}, "the_precursor_alone": {"about": "One dose and purge of the precursor on the clean face at 400 °C, in rev-vdW-DF2's simulation.", "gases_given_off_less_taken_up_per_nm2": {"H2(g)": 6.4, "Ni(CH2CHCH2)Cp(g)": -5.2, "CpH(g)": 3.0, "C2H2(g)": 0.67, "CH3CHCH2(g)": 0.0056}, "left_on_each_nm2": {"Ni*": 2.6, "cyclo[CCCHCHCH]*": 2.6, "cyclo[CH(Si)CHCHCHCH]*": 2.5}, "one_of_its_routes": "Ni(CH2CHCH2)Cp(g) → Ni* + 8/5 CpH(g) + 1/5 H2(g)", "steps": [{"step": "Ni(CH2CHCH2)Cp(g) → Ni(CH2CHCH2)(Cp)*", "values": "as above"}, {"step": "Ni(CH2CHCH2)(Cp)* → Ni(CH2CHCH2)* + (Cp)*", "values": "as above"}, {"step": "Ni(CH2CHCH2)* → Ni* + CH2CHCH2*", "rev-vdW-DF2": [-0.61, 0.9, 2.8, 4.4, 5.6], "r²SCAN+rVV10": [-0.73, 0.92, 2.5, 4.3, 5.5], "optB88-vdW": [-0.56, 0.96, 2.1, 3.9, 5.2], "RPBE": [-0.5, 1.05, 1.2, 3.1, 4.5], "bonds_at_the_saddle": "Ni–C 3.09 Å", "log10_prefactor": 12.3}, {"step": "CH2CHCH2* → CH2CHCH* + H*", "values": "as above"}, {"step": "CH2CHCH* → CHCHCH* + H*", "values": "as above"}, {"step": "CHCHCH* → C2H2* + CH*", "times": "2/5", "values": "as above"}, {"step": "2 CH* → C2H2*", "times": "1/5", "values": "as above"}, {"step": "CHCHCH* + C2H2* → CHCHCHCHCH*", "times": "3/5", "values": "as above"}, {"step": "CHCHCHCHCH* → (Cp)*", "times": "3/5", "values": "as above"}, {"step": "(Cp)* + H* → CpH*", "times": "8/5", "values": "as above"}, {"step": "CpH* → CpH(g)", "times": "8/5", "values": "as above"}, {"step": "2 H* → H2*", "times": "1/5", "values": "as above"}, {"step": "H2* → H2(g)", "times": "1/5", "values": "as above"}]}, "by_thermodynamics": {"about": "Each reactant's most favourable overall reaction by itself or with the film, whatever its rate, among the calculated solids and this network's gases, by rev-vdW-DF2's free energy at 300 °C.", "Ni(CH2CHCH2)Cp": {"reaction": "17 NiSi(s) + Ni(CH2CHCH2)Cp(g) → 9 Ni2Si(s) + 8 SiC(s) + 5 H2(g)", "electronic energy, and free energy at 200, 300 and 400 °C with each gas at 1 bar, in eV": {"rev-vdW-DF2": [-3.74, -6.49, -6.87, -7.23], "r²SCAN+rVV10": [-4.73, -7.48, -7.86, -8.22], "optB88-vdW": [-4.34, -7.09, -7.47, -7.83], "RPBE": [-1.29, -4.03, -4.41, -4.77]}, "agreement": "The functionals agree on the sign at 300 °C, where they differ by up to 3.45 eV, or 52% of its mean size."}, "SiH4": {"reaction": "NiSi(s) + SiH4(g) → NiSi2(s) + 2 H2(g)", "electronic energy, and free energy at 200, 300 and 400 °C with each gas at 1 bar, in eV": {"rev-vdW-DF2": [-0.23, -0.75, -0.85, -0.95], "r²SCAN+rVV10": [-0.29, -0.81, -0.91, -1.01], "optB88-vdW": [-0.08, -0.61, -0.7, -0.8], "RPBE": [-0.02, -0.54, -0.64, -0.74]}, "agreement": "The functionals agree on the sign at 300 °C, where they differ by up to 0.27 eV, or 35% of its mean size."}}, "decomposition_in_the_gas": {"method": "Single points in Gaussian bases in our DFT code, on PBE0-D3(BJ) structures, for the single steps that a search with the learned potential OrbMol-v2 found likeliest. Saddles have transition-state theory's rates, and bonds that break without one a ceiling, from rejoining at every collision. The rates are for 10 Pa of the vapour in 100 Pa of N2, and are forward ones alone, so less is lost where the products rejoin. Surfaces, chains and routes of several steps aren't counted, and can be far faster. Against 5 measured rates of silanes' and aluminium alkyls' eliminations at high pressure, the rates were off by a mean factor of 18.1 in ωB97M-V, 19.8 in PBE0-D3(BJ) and 86.0 in r²SCAN-D4. As free-energy barriers, in ωB97M-V, 8 differences between them of over 0.2 eV (0.68 on average) were 29% off, and 100% had the right sign. So ωB97M-V missed our pass mark (tenfold, with differences under 50% off and 85% right in sign). No transition metal's rate was checked, nor the slowing at low pressure. These rates aren't in the simulation.", "Ni(CH2CHCH2)Cp": {"fastest_at_400_°C": "Ni(CH2CHCH2)Cp → NiHCp + CH2CCH2", "doubts": ["Some of these results are doubtful; see the notes after them."], "log10 of a ceiling on the calculated channels' forward rate per second at 200, 300 and 400 °C": {"ωB97M-V": [-7.3, -2.6, 0.7], "PBE0-D3(BJ)": [-8.6, -3.6, -0.2], "r²SCAN-D4": [-12.4, -6.8, -2.9], "ωB97M(2)": [-23.1, -15.6, -10.4], "CCSD(T)": [-15.0, -8.9, -4.7]}, "notes_on_the_results": {"doubts": ["The fastest channel, Ni(CH2CHCH2)Cp → NiHCp + CH2CCH2, needs a change of spin, so its real rate may be lower by many powers of ten.", "ωB97M-V's energy of Ni(CH2CHCH2)Cp → NiHCp + CH2CCH2 is 70 kJ/mol below CCSD(T)'s 337 (both electronic), so the main value is unsure.", "The energy of Ni(CH2CHCH2)Cp → NiHCp + CH2CCH2 by ωB97M(2) lies 97 kJ/mol outside the other functionals' 267 to 313 (all electronic). Either side may be wrong."]}}, "SiH4": {"fastest_at_400_°C": "SiH4 → SiH2 + H2", "doubts": ["This molecule is one of the check's. At 837 °C and high pressure, ωB97M-V's rate for single molecules is 7.4 times too slow."], "log10 of the calculated channels' forward rate per second at 200, 300 and 400 °C": {"ωB97M-V": [-13.9, -9.4, -6.3], "PBE0-D3(BJ)": [-14.8, -10.2, -6.9], "r²SCAN-D4": [-15.2, -10.5, -7.2], "ωB97M(2)": [-14.9, -10.2, -7.0], "CCSD(T)": [-14.4, -9.8, -6.7]}}}}, "simulated_growth": {"about": "Simulated every 25 °C. Growth is the metal's atoms a nm² in the last cycle, and counts from 0.15. It's unlimited, as in chemical vapour deposition, if it's over 30 or if a dose of the precursor by itself still deposits over a quarter as much after 200 to 1,900 s of it, on the shared steps, which lack any traps or routes that this cycle's add. That deposit may then still be changing, by tenfold or more. What one reactant deposits otherwise is named at about that share, and etching is a net loss of the metal. Such rates assume an endless supply of gas. Self-limited growth needn't be saturated, since the cycle may clear the residues that stop a reactant by itself. A window is where growth is self-limited, the metal's share of the deposit is within 9 at.% of the film's, the precursor doesn't go on depositing with its residues, and no foreign solid is named. One is named only if it's favoured at the end of every dose (in unlimited growth, of the precursor's), among the elements and the incomplete set of compounds, nearly all binary, that were calculated. The face also has to hold over one atom a nm² of each of its foreign elements, even if only in whole ligands, so a solid may be favoured within a window too. Of several, the one that gains most for each of its atoms is named, though another may be more stable. All four functionals put every checked deposition from a halide, a carbonyl or RuO4 too far uphill, by about half of its enthalpy's mean size, so a lack of growth, or etching, may be false even where they agree.", "doubt": "The precursor's carbon has no sink in the model's main runs, so any that stays shuts the face, and limits the growth by assumption. A lack of deposition by the precursor alone, or a window's upper end, is therefore no sign that it's stable. In the other limit, if its carbon can also become graphite with no barrier, which may be too easy, the precursor alone still stops up to 650 °C in rev-vdW-DF2. Other residues, or fragments that don't reach bare C, can still shut the face, so that is no sign of stability either.", "rev-vdW-DF2": {"outcomes": {"50 °C": "no growth of NiSi", "75 to 375 °C": "no growth of NiSi, with solid C favoured", "400 to 650 °C": "no growth of NiSi, with solid SiC favoured"}, "°C": [100, 150, 200, 250, 300, 350, 400], "Ni in a cycle": [0.015, 0, 0.01, 0.072, 0.0073, 0.0098, 0], "Si in a cycle": [0.0084, 0.028, 0.02, 0.14, 0.015, 0.02, 0], "Ni from the precursor alone, with no sink for its carbon": [0.0077, 0, 0, 0.022, 0.0076, 0, 0], "Ni from the precursor alone, if its residues can form solids, and its carbon graphite, with no barrier": [0.0077, 0, 0, 0.023, 0.0079, 0.0091, 0], "still_changing_in_the_last_cycle": "75, 150 and 225 to 275 °C", "earlier_cycles_that_did_grow_where_the_last_doesn't,_if_ten_or_more": {"275 °C": 26}, "C left in broken ligands by its first dose": [13, 19, 21, 22, 19, 19, 26], "at_400_°C_where_the_cycles_give_no_growth": {"left_on_each_nm2": {"Si*": 13, "cyclo[CCCHCHCH]*": 3.9}, "most_limiting_step": "The face is still slowly filling with C, of which the doses remove less than they bring."}}, "r²SCAN+rVV10": {"outcomes": {"50 °C": "no growth of NiSi", "75 to 350 °C": "no growth of NiSi, with solid C favoured", "375 to 650 °C": "no growth of NiSi, with solid SiC favoured"}, "°C": [100, 150, 200, 250, 300, 350, 400], "Ni in a cycle": [0, 0, 0.014, 0.085, 0.02, 0, 0], "Si in a cycle": [0, 0, 0.028, 0.17, 0.04, 0, 0], "Ni from the precursor alone, with no sink for its carbon": [0, 0, 0, 0.029, 0, 0, 0], "Ni from the precursor alone, if its residues can form solids, and its carbon graphite, with no barrier": [0, 0, 0, 0.029, 0, 0, 0], "still_changing_in_the_last_cycle": "100, 150 and 250 °C", "earlier_cycles_that_did_grow_where_the_last_doesn't,_if_ten_or_more": {"275 °C": 23}, "C left in broken ligands by its first dose": [13, 13, 20, 21, 19, 22, 27], "at_400_°C_where_the_cycles_give_no_growth": {"left_on_each_nm2": {"Si*": 13, "cyclo[CCCHCHCH]*": 3.9}, "most_limiting_step": "The face is still slowly filling with C, of which the doses remove less than they bring."}}, "optB88-vdW": {"outcomes": {"50 °C": "no growth of NiSi", "75 to 350 °C": "no growth of NiSi, with solid C favoured", "375 to 650 °C": "no growth of NiSi, with solid SiC favoured"}, "°C": [100, 150, 200, 250, 300, 350, 400], "Ni in a cycle": [0, 0, 0.011, 0.097, 0.021, 0, 0], "Si in a cycle": [0, 0, 0.044, 0.19, 0.042, 0, 0], "Ni from the precursor alone, with no sink for its carbon": [0, 0, 0, 0.0076, 0.01, 0, 0], "Ni from the precursor alone, if its residues can form solids, and its carbon graphite, with no barrier": [0, 0, 0, 0.0074, 0, 0, 0], "still_changing_in_the_last_cycle": "275 and 350 °C", "earlier_cycles_that_did_grow_where_the_last_doesn't,_if_ten_or_more": {"275 °C": 31, "300 °C": 19}, "C left in broken ligands by its first dose": [13, 16, 21, 21, 20, 18, 25], "at_400_°C_where_the_cycles_give_no_growth": {"left_on_each_nm2": {"Si*": 13, "cyclo[CCCHCHCH]*": 3.9}, "most_limiting_step": "The face is still slowly filling with C, of which the doses remove less than they bring."}}, "RPBE": {"outcomes": {"50 to 100 °C": "no growth of NiSi", "125 to 625 °C": "no growth of NiSi, with solid C favoured", "650 °C": "self-limited growth, off the film's composition, with solid C favoured"}, "°C": [100, 150, 200, 250, 300, 350, 400], "Ni in a cycle": [0, 0, 0.021, 0, 0.067, 0, 0], "Si in a cycle": [0, 0.0087, 0.025, 0.013, 0.07, 0, 0], "Ni from the precursor alone, with no sink for its carbon": [0, 0.023, 0, 0, 0.018, 0, 0], "Ni from the precursor alone, if its residues can form solids, and its carbon graphite, with no barrier": [0, 0.023, 0, 0, 0.023, 0.0068, 0], "still_changing_in_the_last_cycle": "175 to 225, 325 to 350 and 400 °C", "earlier_cycles_that_did_grow_where_the_last_doesn't,_if_ten_or_more": {"275 °C": 14, "300 °C": 16, "325 °C": 52, "350 °C": 31, "375 °C": 16, "400 °C": 11}, "C left in broken ligands by its first dose": [0.0097, 0.8, 2.6, 3.2, 4.0, 3.7, 1.9], "at_400_°C_where_the_cycles_give_no_growth": {"left_on_each_nm2": {"Si*": 13, "cyclo[CCCHCHCH]*": 2.6}, "most_limiting_step": "The face is still slowly filling with C, of which the doses remove less than they bring."}}, "rev-vdW-DF2, if every adsorbate crowds every other": {"50 to 75 °C": "no growth of NiSi", "100 °C": "no growth of NiSi, with solid SiC favoured", "125 to 250 °C": "no growth of NiSi, with solid C favoured", "275 °C": "self-limited growth, off the film's composition, with solid C favoured", "300 to 325 °C": "self-limited growth, with solid C favoured", "350 to 650 °C": "no growth of NiSi, with solid C favoured"}}, "one_simulated_cycle": {"about": "Cycle 100 of rev-vdW-DF2's simulation at 400 °C, on each nm². Only the largest amounts are given.", "doses": [{"dose": "Ni(CH2CHCH2)Cp", "gases_given_off_less_taken_up": {}, "left_after_its_purge": {"Si*": 13, "cyclo[CCCHCHCH]*": 3.9}, "change_in_solids": {}}, {"dose": "SiH4", "gases_given_off_less_taken_up": {}, "left_after_its_purge": {"Si*": 13, "cyclo[CCCHCHCH]*": 3.9}, "change_in_solids": {}}]}, "simulated_window_up_to_400_°C": {"rev-vdW-DF2": "none", "r²SCAN+rVV10": "none", "optB88-vdW": "none", "RPBE": "none", "agreement": "No functional has one.", "rev-vdW-DF2, if every adsorbate crowds every other": "none"}}